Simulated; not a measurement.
{"formula": "LiCu6Al6", "space_group": "Immm", "property": "plasma frequency and Fermi velocity", "method": {"name": "r²SCAN", "program": "The DFT code and BoltzTraP2 26.3.1", "known_error": "In our tests on 28 metals, its plasma frequencies missed the measured ones by 13% in the median and were mostly too high, most of all in the magnets Fe and FeSn, at 1.7 and 2.6 times the measured."}, "notes": ["BoltzTraP2 interpolated the bands from 4508 irreducible k-points. The sums over the Fermi surface are at 300 K, without spin–orbit coupling. The plasma frequency is Drude's, unscreened. All electrons are taken to have one mean free path λ, which isn't calculated. Correlations that make electrons heavier are left out."], "values": {"plasma_frequency_eV": 5.07, "rms_fermi_velocity_1e5_m_per_s": 6.34, "resistivity_times_mean_free_path_1e-16_ohm_m2": 13.1, "lowest_plasma_frequency_eV": 4.8, "highest_plasma_frequency_eV": 5.57, "resistivity_times_mean_free_path_along_best_axis_1e-16_ohm_m2": 11.7, "resistivity_times_mean_free_path_along_worst_axis_1e-16_ohm_m2": 14.5}, "structure": {"cell": {"a": 4.982, "b": 8.418, "c": 8.531}, "sites": [["Li", "2a", 0, 0, 0], ["Cu", "4h", 0, 0.263, 0.5], ["Cu", "8k", 0.25, 0.25, 0.25], ["Al", "4g", 0, 0.3432, 0], ["Al", "4i", 0, 0, 0.3439], ["Al", "4j", 0.5, 0, 0.188]], "relaxed_in": "r²SCAN", "starting_structure": "a calculated one from the Alexandria database"}, "ground_state": {"method": "r²SCAN", "program": "dft", "energy_above_hull_meV_per_atom": 0, "magnetic_order": "none"}, "notes_on_the_results": {"notes": ["The plasma frequency is 5.57 eV along a, 4.81 along c and 4.80 along b, with a root mean square of 5.07. On their own k-mesh, these sums have 0.34 states per eV and atom at the Fermi level.", "The resistivity times λ is 11.7 × 10⁻¹⁶ Ω m² along a, 13.5 along c and 14.5 along b, with a harmonic mean of 13.1."]}, "run_times": {"this_property": ["r²SCAN single point with band energies, 14 runs (13 atoms, 256 k-points): from 9 s (bands at 72 k-points) to 44 s (bands at 901 k-points) on 16 vCPUs (Intel Xeon), summing to 6.1 min.", "BoltzTraP2, band interpolation and Boltzmann transport, 4 runs (13 atoms, 7 bands): from 7 s (72 irreducible k-points) to 19 s (1,408 irreducible k-points) on 4 vCPUs (AMD EPYC), summing to 42 s.", "BoltzTraP2, band interpolation and Boltzmann transport (13 atoms, 7 bands, 4,508 irreducible k-points): 76 s on 32 vCPUs (AMD EPYC).", "Together these used 2.4 vCPU-hours."]}}